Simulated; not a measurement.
{"material": "amorphous Ta₅₁Ti₃₁Al₁₈ oxide", "family": "optical oxide films and glasses", "design": {"base": "Ta", "second": "Ti", "second_percent": 31, "third": "Al", "third_percent": 18, "fourth": null, "fourth_percent": 0}, "nominal_atomic_percent": {"Al": 5.69, "O": 68.4, "Ta": 16.11, "Ti": 9.79}, "method": "One cell of this glass, which learned potentials quenched from the melt and DFT then relaxed. One cell's values scatter about the glass's. Springs kept the hot anions from pairing. So fast a quench leaves more disorder than a real glass has, and the composition may really crystallise or unmix. VASP then calculated the cells in r²SCAN+rVV10 at one k-point, without spin. A cell counts as relaxed if no force is over 0.15 eV/Å. A learned potential proposes how the ions follow a strain or a field, and directions in which it slides are pinned. That can leave one cell's modulus a fifth too high. The moduli are Voigt's averages, an upper bound. Neighbours are counted within 1.32 times the cation's usual distance to its three nearest anions, and their means are over the cations. The mean bond length averages each kind of bond's median. The formation energy is from the elements' crystals and molecules, whose runs had their own cutoff and k-meshes, with no correction. The electrons' responses are plain r²SCAN's. The spectrum is of independent electrons on a finer mesh, with the empty bands raised by HSE06's shift. Tauc's line is fitted where α is 30,000 to 200,000 per cm, and no gap is given where it ends well below the cells' lowest transitions. The index is at 633 nm, from ε∞ in a finite field, with that spectrum's dispersion.", "check_against_measurements": {"summary": "Against measurements on dense films and bulk glasses of oxides and oxynitrides, this method's mean error, and its root-mean-square error in a change, were: density 1% low and 5% (45 cases); Young's modulus 18% low and 21% (29 cases); index 1% high and 3% (34 cases); dielectric constant κ 3% low and 37% (76 cases); Tauc gap 13% low and 23% (31 cases, and 1 with no value). Over amorphous materials of all sorts, they were 1% high and 2% for 50 bond lengths, and 1% high and 13% for 53 coordination numbers. No formation energy or thermal conductivity was compared.", "properties": {"density": {"bar": "met", "least_change_taken_as_resolved": "12%"}, "Young's modulus": {"bar": "missed, with an error in a change of 21% (23% among films), against a bar of 11% and 64% for predicting no change", "least_change_taken_as_resolved": "26%"}, "refractive index": {"bar": "missed, with an error in a change of 4.1% among films, against a bar of 3.5% and 19% for predicting no change", "least_change_taken_as_resolved": "7%"}, "dielectric constant κ": {"bar": "missed, with an error in a change of 37% (45% among films), against a bar of 15% and 90% for predicting no change", "least_change_taken_as_resolved": "57%"}, "Tauc gap": {"bar": "missed, with an error in a change of 23%, against a bar of 9% and 39% for predicting no change", "least_change_taken_as_resolved": "26%"}, "mean bond length": {"bar": "missed, with an error in a change of 2.7% among films, against a bar of 2% and 22% for predicting no change", "least_change_taken_as_resolved": "4%"}, "mean coordination number": {"bar": "missed, with an error in a change of 13% (15% among films), against a bar of 10% and 69% for predicting no change", "least_change_taken_as_resolved": "17%"}}}, "atoms_in_the_cell": {"Al": 6, "O": 67, "Ta": 16, "Ti": 9}, "density_g_per_cm3": 5.945, "youngs_modulus_gpa": 92.387, "mean_coordination": 5.323, "mean_bond_length_angstrom": 1.91, "formation_energy_ev_per_atom": -3.117, "bulk_modulus_gpa": 71.096, "shear_modulus_gpa": 35.992, "failures": [], "structure_from_the_learned_potential": {"cubic_cell_side_angstrom": 10.857, "positions_angstrom": {"Al": [[2.084, 6.247, 10.333], [5.649, 2.599, 5.781], [0.748, 4.572, 7.866], [0.257, 6.978, 3.733], [3.31, 1.898, 4.156], [6.592, 8.166, 0.798]], "O": [[10.581, 0.036, 9.196], [9.058, 9.629, 7.425], [3.913, 2.071, 2.55], [3.276, 8.635, 6.234], [1.804, 7.687, 9.247], [4.301, 8.546, 9.214], [5.67, 9.615, 0.457], [2.384, 3.313, 4.49], [1.266, 4.78, 9.713], [4.303, 3.402, 0.073], [4.205, 0.793, 10.265], [8.282, 3.387, 2.632], [0.636, 10.432, 2.852], [8.182, 9.238, 4.359], [1.43, 5.598, 3.314], [3.771, 10.619, 7.556], [3.662, 5.84, 9.428], [6.792, 2.142, 6.971], [8.224, 8.408, 0.266], [8.982, 0.64, 1.99], [9.503, 1.533, 6.96], [1.78, 8.005, 3.386], [2.616, 0.237, 4.317], [3.24, 8.495, 1.39], [5.751, 6.917, 10.766], [5.038, 4.239, 6.087], [8.393, 4.357, 6.728], [0.289, 9.192, 0.577], [7.976, 2.551, 9.436], [6.372, 10.811, 3.0], [1.59, 1.269, 7.394], [6.828, 1.82, 1.061], [4.173, 6.132, 3.744], [0.983, 9.406, 7.479], [9.943, 2.41, 0.344], [4.942, 6.41, 7.167], [1.706, 3.121, 1.172], [5.857, 10.183, 5.609], [10.725, 7.57, 5.367], [7.011, 8.04, 8.636], [2.855, 0.045, 1.324], [0.258, 4.135, 6.02], [6.534, 7.844, 2.498], [1.93, 1.812, 9.962], [10.446, 10.487, 5.311], [2.424, 4.786, 7.338], [6.109, 2.652, 4.095], [9.975, 5.444, 4.18], [5.791, 4.953, 9.157], [10.844, 2.365, 3.563], [4.218, 9.365, 3.757], [6.956, 5.479, 4.257], [8.371, 7.219, 6.271], [2.36, 10.115, 9.529], [0.668, 6.558, 0.598], [6.127, 4.853, 1.49], [8.44, 1.194, 4.405], [10.662, 3.215, 8.602], [10.056, 7.865, 2.67], [4.036, 2.709, 8.183], [3.242, 5.834, 0.956], [4.28, 1.51, 5.563], [7.994, 10.696, 9.937], [8.787, 5.986, 1.325], [5.902, 7.703, 5.148], [10.533, 5.953, 7.639], [9.963, 8.079, 9.492]], "Ta": [[9.976, 7.548, 0.854], [9.34, 8.825, 5.747], [2.41, 9.742, 2.83], [7.634, 5.086, 2.505], [8.295, 1.421, 0.013], [0.591, 3.077, 10.334], [7.21, 1.656, 3.015], [4.056, 10.304, 5.635], [6.283, 9.094, 3.879], [0.711, 3.995, 4.237], [9.498, 5.723, 6.141], [3.917, 9.752, 10.808], [3.258, 2.075, 0.818], [0.006, 0.291, 7.339], [10.07, 0.656, 3.544], [4.178, 4.623, 7.846]], "Ti": [[2.7, 8.84, 7.968], [4.981, 5.115, 10.852], [0.585, 9.261, 9.708], [5.494, 7.093, 8.854], [8.408, 9.042, 9.219], [5.428, 6.011, 5.133], [8.311, 2.718, 7.621], [2.951, 6.626, 2.556], [3.135, 1.192, 8.564]]}}, "structure_relaxed_by_dft": {"cubic_cell_side_angstrom": 10.839, "positions_angstrom": {"Al": [[2.102, 6.248, 10.334], [5.619, 2.597, 5.786], [0.732, 4.589, 7.856], [0.238, 6.955, 3.703], [3.275, 1.907, 4.158], [6.595, 8.161, 0.812]], "O": [[10.548, 0.042, 9.204], [9.071, 9.598, 7.427], [3.91, 2.069, 2.561], [3.256, 8.621, 6.209], [1.818, 7.699, 9.271], [4.311, 8.539, 9.189], [5.672, 9.602, 0.487], [2.34, 3.318, 4.474], [1.242, 4.814, 9.702], [4.348, 3.404, 0.094], [4.215, 0.795, 10.235], [8.281, 3.375, 2.639], [0.647, 10.403, 2.883], [8.18, 9.251, 4.355], [1.393, 5.574, 3.3], [3.785, 10.592, 7.544], [3.666, 5.831, 9.422], [6.73, 2.069, 6.978], [8.226, 8.391, 0.273], [8.957, 0.626, 1.944], [9.47, 1.53, 6.94], [1.764, 7.967, 3.348], [2.63, 0.228, 4.294], [3.232, 8.471, 1.356], [5.759, 6.922, 10.748], [5.044, 4.241, 6.091], [8.31, 4.313, 6.688], [0.315, 9.196, 0.604], [7.979, 2.57, 9.419], [6.351, 10.79, 2.961], [1.587, 1.245, 7.375], [6.805, 1.849, 1.042], [4.149, 6.132, 3.747], [0.978, 9.383, 7.477], [9.922, 2.43, 0.349], [4.916, 6.422, 7.152], [1.73, 3.149, 1.181], [5.848, 10.187, 5.574], [10.704, 7.502, 5.351], [7.024, 8.029, 8.627], [2.862, 0.048, 1.311], [0.223, 4.168, 5.981], [6.587, 7.811, 2.507], [1.949, 1.824, 9.959], [10.436, 10.46, 5.329], [2.398, 4.817, 7.317], [6.08, 2.644, 4.102], [9.875, 5.41, 4.106], [5.79, 4.972, 9.129], [10.799, 2.303, 3.563], [4.213, 9.328, 3.733], [6.956, 5.462, 4.277], [8.328, 7.208, 6.255], [2.368, 10.124, 9.497], [0.74, 6.578, 0.666], [6.182, 4.885, 1.512], [8.403, 1.187, 4.393], [10.698, 3.184, 8.575], [10.013, 7.876, 2.674], [4.007, 2.729, 8.176], [3.29, 5.81, 0.955], [4.235, 1.528, 5.578], [7.955, 10.678, 9.906], [8.854, 5.944, 1.297], [5.911, 7.699, 5.147], [10.431, 5.913, 7.631], [9.982, 8.055, 9.509]], "Ta": [[9.983, 7.538, 0.849], [9.334, 8.785, 5.739], [2.418, 9.706, 2.799], [7.696, 5.102, 2.535], [8.283, 1.417, 0.017], [0.593, 3.09, 10.327], [7.178, 1.666, 3.001], [4.038, 10.305, 5.622], [6.273, 9.094, 3.866], [0.657, 3.968, 4.19], [9.429, 5.678, 6.106], [3.928, 9.736, 10.778], [3.274, 2.077, 0.818], [10.828, 0.283, 7.332], [10.016, 0.599, 3.53], [4.155, 4.637, 7.836]], "Ti": [[2.709, 8.826, 7.947], [5.012, 5.115, 0.024], [0.61, 9.266, 9.712], [5.51, 7.073, 8.837], [8.413, 9.029, 9.215], [5.422, 6.015, 5.13], [8.243, 2.681, 7.598], [2.926, 6.582, 2.549], [3.132, 1.188, 8.552]]}}, "run_times": ["melt and quench on the learned potential PET-MAD-S 1.6 (with VASP's single points, to correct its pressure), 6 runs (98 to 102 atoms): 5,347 to 9,923 s each on 4 vCPUs (AMD EPYC).", "r²SCAN+rVV10 relaxation in VASP, 6 runs (98 to 102 atoms): 455 to 3,209 s each on 16 vCPUs (AMD EPYC, Intel Xeon).", "r²SCAN response to a field in VASP, 4 runs (101 to 102 atoms): 1,358 to 3,248 s each on 16 vCPUs (AMD EPYC, Intel Xeon).", "r²SCAN+rVV10 force constants in VASP, 4 runs (101 to 102 atoms): 803 to 952 s each on 16 vCPUs (AMD EPYC).", "r²SCAN+rVV10 elastic constants in VASP, with no result: 2,055 s on 16 vCPUs (AMD EPYC).", "HSE06 levels in VASP, 4 runs (101 to 102 atoms): 212 to 368 s each on 16 vCPUs (AMD EPYC, Intel Xeon).", "r²SCAN optical spectrum in VASP, 4 runs (101 to 102 atoms): 615 to 943 s each on 16 vCPUs (AMD EPYC).", "r²SCAN+rVV10 elastic constants in VASP, 5 runs (98 to 102 atoms): 1,013 to 1,692 s each on 16 vCPUs (AMD EPYC, Intel Xeon)."]}